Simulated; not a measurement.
{"formula": "MgVZn6", "space_group": "P4/mmm", "property": "relaxed structure and formation energy", "method": {"name": "r²SCAN", "program": "dft", "known_error": "On magnetic metals in our tests, it missed measured formation enthalpies by 0.08 eV per atom and volumes by 2% on average. Its competing phases and elements may have used any of our builds. Put on one zero, their energies agreed within 0.13 meV per atom in nine of ten, but about one magnetic run in fifty ended in another state."}, "notes": ["A learned potential took the relaxation's first steps, and DFT finished it. No distortion of lower symmetry was looked for, except any that an order of spins or orbitals brings, so the crystal may be unstable against one.", "The hull is built from a list of measured and predicted phases of these elements, in the same method. Most of those were relaxed by a learned potential and then loosely by DFT, which in a few left the potential's cell as it was.", "In our tests the cohesive energies of 22 transition metals missed by 0.4 eV per atom on average, and a compound carries its elements' errors in proportion.", "The states at the Fermi level are averaged over about 0.1 eV.", "A label such as Zn1 counts that element's sites, in the structure's order.", "The formation energy is relative to hcp Mg, bcc V and hcp Zn.", "Our list of phases has no other structure of this formula, so none was compared.", "r²SCAN can give a metal moments that are too large, or that the real one lacks, and can choose the wrong order."], "caution": "Some of these results are doubtful; see the notes after them.", "values": {"formation_energy_eV_per_atom": -0.049, "energy_above_hull_meV_per_atom": 68, "cohesive_energy_eV_per_atom": 1.95, "band_gap_eV": 0.0, "states_at_fermi_level_per_eV_per_atom": 0.29, "unenhanced_sommerfeld_coefficient_mJ_per_K2_per_mol_of_atoms": 0.69, "density_g_per_cm3": 6.54, "volume_Å3_per_atom": 14.84, "magnetic_order": "antiferromagnetic", "kind_of_order_is_decided_in_this_method": true, "net_moment_μB_per_formula_unit": 0.0, "dimensions_of_bonding": 3, "is_polar": false, "nearest_neighbours_Å": {"Mg–Zn": 2.71, "V–Zn": 2.71, "Zn–Zn": 2.71}, "neighbours": {"Mg": "12 Zn (4 at 2.71 and 8 at 2.83 Å) [cuboctahedron]", "V": "12 Zn (4 at 2.71 and 8 at 2.74 Å) [cuboctahedron]", "Zn1": "4 Mg at 2.71 Å and 8 Zn at 2.83 Å [cuboctahedron]", "Zn2": "4 V at 2.71 Å and 8 Zn at 2.74 Å [cuboctahedron]", "Zn3": "8 Zn (4 at 2.71, 2 at 2.74 and 2 at 2.83 Å), 2 V at 2.74 Å and 2 Mg at 2.83 Å [cuboctahedron]"}, "shortest_distances_of_other_pairs_Å": {"Mg–Mg": 3.84, "V–V": 3.84}, "lowest_mixture_of_other_formulas": [{"formula": "VZn3", "space_group": "Pm-3m", "share_of_atoms": 0.5, "formation_energy_eV_per_atom": -0.106, "structure_is_from": "the Materials Project"}, {"formula": "MgZn2", "space_group": "P6_3/mmc", "share_of_atoms": 0.268, "formation_energy_eV_per_atom": -0.165, "structure_is_from": "the Materials Project"}, {"formula": "Mg2Zn11", "space_group": "Pm-3", "share_of_atoms": 0.232, "formation_energy_eV_per_atom": -0.084, "structure_is_from": "the Materials Project"}], "energy_above_that_mixture_meV_per_atom": 68}, "structure": {"cell": {"a": 3.835, "c": 8.071}, "sites": [["Mg", "1a", 0, 0, 0], ["V", "1b", 0, 0, 0.5], ["Zn", "1c", 0.5, 0.5, 0], ["Zn", "1d", 0.5, 0.5, 0.5], ["Zn", "4i", 0, 0.5, 0.2574]], "relaxed_in": "r²SCAN", "before_relaxation": {"source": "a calculated one from the Alexandria database", "space_group": "P4/mmm", "cell": {"a": 3.882, "c": 8.066}, "sites": [["Mg", "1a", 0, 0, 0], ["V", "1b", 0, 0, 0.5], ["Zn", "1c", 0.5, 0.5, 0], ["Zn", "1d", 0.5, 0.5, 0.5], ["Zn", "4i", 0, 0.5, 0.26]]}}, "notes_on_the_results": {"notes": ["In its magnetic order, a distortion strains the crystal by up to 2.6% and shifts atoms by up to 0.01 Å, which is averaged out in the structure that is given.", "Its electrons could fill whole bands, but these overlap the next by at least 1.69 eV."]}, "run_times": {"relaxation_and_ground_state": ["The learned potential PET-OMat, first guess at the structure, which DFT may not use (8 atoms): 8 s on 4 vCPUs (Intel Xeon).", "r²SCAN single point, 10 runs: from 7 s (8 atoms, 64 k-points, spin-polarised) to 27 s (8 atoms, 810 k-points, spin-polarised) on 4 vCPUs (AMD EPYC), summing to 2.4 min.", "r²SCAN single point, 5 runs (16 atoms, spin-polarised): from 9 s (192 k-points, light settings) to 20 s (400 k-points) on 16 vCPUs (AMD EPYC), summing to 70 s.", "r²SCAN relaxation, 4 runs (spin-polarised): from 12 s (8 atoms, 294 k-points, 6 steps) to 25 s (16 atoms, 400 k-points, 5 steps) on 16 vCPUs (AMD EPYC), summing to 79 s.", "r²SCAN single point with band energies (16 atoms, 400 k-points, bands at 190 k-points, spin-polarised): 29 s on 16 vCPUs (AMD EPYC).", "Together these used 58 vCPU-minutes."]}}